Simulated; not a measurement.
{"material": "amorphous SiO₂/largely crystalline HfO₂ with an oxide layer of 50% Sm and 50% Te", "family": "dipole layers between amorphous silica and largely crystalline hafnia", "design": {"dopant": "Sm", "codopant": "Te", "share": 50}, "added_cations_1e14_per_cm2": {"Sm": 3.63, "Te": 3.63}, "method": "Learned potentials made this structure. NEP89 quenched the two films, and PET-MAD relaxed them, and then, with every mass set to 25 u, melted the middle of the stack at 5000 K, held it at 3200 K for 4.5 ps, cooled it to 1400 K in 9 ps and then to 100 K, and relaxed it. r²SCAN in our DFT code at 500 eV (PAW, Γ point, dipole correction) then relaxed it for up to 12 steps, towards 0.12 eV/Å. Atoms tagged 0 stayed where the potentials put them, and those tagged 2 moved as one body. The undoped stacks' and crystalline oxides' values were calculated beforehand in our DFT code, with the same PAW files. A threshold shift is the vacuum step of a blank, which is the same stack with a layer of HfO₂, less this stack's. The learned potential is poor for open 4f shells, so it melted Y in place of Sm, and only the DFT relaxation tells the two apart. There Sm is trivalent, with its 4f electrons held in the core, so their levels are left out of the gap.", "check_against_measurements": "This method missed its check: for six elements, differences between mean shifts were 0.32 V off, where 0.25 was allowed and predicting no change gives 0.44. That supports a large change's direction, and not its size. The other quantities are unchecked. No measured shift was compared for Sm. No measured shift was compared for Te.", "limits": "There is no silicon channel, gate metal or fixed charge, and the layer was put at the interface by hand. The potentials have no explicit long-range electrostatics. PET-MAD's energies favour large dipoles more than r²SCAN's do, so it probably exaggerates differences between layers. The slab's free faces can set its gap. The melt's height is fixed by an assumed volume for each oxide, which the added thickness mostly repeats.", "note": "This is one small glass. Its step scatters from glass to glass by 0.6 to 1.2 V, depending on the layer, so only the mean of many is a prediction. A state's shares are as our DFT code divides it among the atoms, and another division would give other shares.", "caution": "Some of these results are doubtful; see the notes after them.", "zero_of_the_shifts": "The blank only adds HfO₂ to HfO₂, which should shift nothing, yet its vacuum step lies 0.26 ± 0.05 V from that of the stack with no layer, for an unknown cause. So the zero of these shifts is unsure by about that much, and those from the blank were mostly more negative than the measured ones.", "threshold_shift_of_all_cells_V": {"mean": -0.492, "standard_error": 0.078, "cells": 128, "mean_from_the_stack_with_no_layer": -0.228}, "r2SCAN": {"vacuum_step_hafnia_less_silica_eV": -2.01, "slab_gap_eV": 3.428, "highest_filled_state_shares": {"O": 0.95, "Si": 0.02, "Hf": 0.0, "Sm": 0.02, "Te": 0.0}, "lowest_empty_state_shares": {"O": 0.46, "Si": 0.0, "Hf": 0.2, "Sm": 0.05, "Te": 0.29}, "threshold_shift_V": 0.461, "largest_force_left_eV_per_angstrom": 0.092, "dopants": {"Sm": {"effective_coordination_number": 4.67, "oxygen_bond_angstrom": 2.27, "share_of_its_oxygens_on_Si": 0.52, "share_of_its_oxygens_on_Hf": 0.52}, "Te": {"effective_coordination_number": 3.44, "oxygen_bond_angstrom": 1.93, "share_of_its_oxygens_on_Si": 0.08, "share_of_its_oxygens_on_Hf": 0.62}}, "Si_O_Si_bridges": 42, "oxygens_on_one_Si": 12, "O_O_bonds": 0}, "structure_from_the_learned_potentials": {"cell_angstrom": [10.5, 10.5, 30.0], "elements": "O O Si O O O O O O O Si O O O Si Si O O Si Si O O Si Si O O Si O Si Si O Si Si Si Si Si O Si Si O Si O Si O O O O O Si O O O O O O Si O O O O O O O Si O O Si O O O O O Hf O O Hf O O O O O Hf Hf Hf O Hf O O O O Hf O O O Hf O O Hf Hf O O O O O O O Hf O O O Hf Hf Hf O O O O O O O O Hf O O O Hf Hf Hf O Hf O Hf O O Hf O O O O Hf Hf Hf O O Sm Te O Sm Te O O O O Sm O O O O O Sm O O Te Te O O", "tags": "0101110100101101000010010111110001110000000001010000111101111101111110002112122122111122222122111122112112122111211221212211211212222112112212211111111111111111111111", "positions_angstrom": [[8.918, 8.432, 8.467], [0.274, 10.054, 10.501], [9.775, 1.052, 7.233], [8.011, 10.393, 10.55], [9.027, 8.18, 11.446], [5.832, 1.101, 11.394], [4.837, 8.443, 8.065], [9.19, 4.029, 11.857], [6.283, 1.078, 8.681], [0.777, 1.049, 6.646], [4.472, 9.878, 15.305], [5.702, 6.305, 5.636], [10.445, 1.938, 19.195], [5.04, 6.373, 10.022], [7.134, 6.383, 6.509], [1.989, 1.045, 15.719], [3.78, 4.45, 5.381], [2.109, 9.531, 5.521], [1.842, 8.138, 6.362], [5.511, 2.351, 8.035], [1.31, 5.377, 16.983], [2.535, 3.349, 7.335], [4.111, 5.93, 6.032], [8.189, 3.904, 10.596], [6.579, 3.515, 7.812], [1.734, 0.072, 12.408], [0.589, 1.064, 9.913], [5.095, 3.837, 11.359], [0.472, 0.604, 13.262], [9.345, 9.718, 11.255], [4.159, 5.885, 7.656], [8.142, 3.76, 7.534], [2.794, 3.078, 8.904], [0.082, 3.218, 12.148], [4.86, 2.307, 11.959], [1.653, 5.345, 10.908], [8.94, 2.442, 6.934], [2.239, 0.499, 6.219], [9.228, 8.556, 6.876], [8.087, 7.658, 6.107], [5.133, 6.892, 8.499], [8.111, 5.044, 6.509], [3.501, 2.99, 6.071], [4.367, 2.756, 9.104], [4.866, 2.257, 6.561], [0.085, 2.147, 10.964], [2.849, 6.98, 5.713], [7.228, 5.22, 10.786], [3.508, 9.333, 8.394], [3.264, 0.193, 7.5], [6.653, 6.576, 8.051], [2.259, 8.384, 7.931], [3.467, 0.648, 15.041], [1.25, 4.297, 12.151], [3.477, 1.529, 11.581], [3.18, 10.398, 11.56], [0.204, 7.961, 6.419], [2.401, 4.335, 9.818], [7.61, 2.458, 10.524], [5.467, 6.248, 12.56], [3.963, 9.316, 12.434], [7.787, 5.216, 14.941], [8.663, 4.085, 9.045], [6.939, 1.038, 10.227], [3.311, 9.811, 9.974], [0.354, 5.949, 10.19], [5.616, 5.397, 11.237], [1.933, 1.717, 9.306], [4.823, 9.938, 16.886], [9.102, 10.183, 6.624], [2.8, 1.732, 5.288], [9.939, 0.973, 8.853], [10.349, 7.938, 24.285], [5.07, 5.042, 21.081], [3.367, 10.022, 18.955], [6.848, 2.69, 24.288], [1.592, 4.998, 20.92], [1.602, 3.984, 24.659], [3.349, 1.215, 22.898], [3.427, 4.97, 19.017], [10.347, 9.19, 22.702], [3.349, 2.689, 24.285], [4.212, 3.014, 15.282], [1.581, 6.034, 18.881], [5.087, 10.293, 21.081], [3.417, 8.45, 17.461], [8.599, 1.544, 24.712], [3.349, 6.466, 22.9], [6.85, 6.465, 22.899], [8.597, 9.233, 24.66], [8.599, 5.353, 23.187], [8.716, 10.484, 20.9], [10.35, 6.468, 22.896], [1.598, 1.542, 24.71], [1.723, 0.968, 19.241], [8.349, 9.327, 15.733], [3.139, 2.225, 18.837], [10.436, 3.605, 20.577], [3.349, 7.939, 24.287], [5.098, 1.543, 24.711], [9.994, 9.879, 18.768], [0.801, 0.234, 14.852], [10.348, 1.216, 22.899], [5.174, 7.773, 20.835], [0.17, 7.245, 19.787], [5.099, 6.793, 24.712], [8.648, 6.345, 19.427], [6.848, 9.188, 22.703], [10.348, 3.94, 22.705], [3.529, 8.536, 15.277], [6.812, 8.984, 20.526], [10.236, 8.957, 20.6], [6.85, 7.938, 24.286], [3.084, 7.456, 19.505], [4.652, 6.964, 17.513], [5.094, 3.984, 24.66], [8.595, 3.985, 24.662], [6.867, 5.041, 19.086], [6.849, 1.216, 22.9], [6.871, 10.443, 19.114], [8.601, 6.792, 24.712], [5.099, 0.103, 23.187], [9.204, 6.717, 17.398], [1.683, 2.425, 20.833], [3.348, 3.939, 22.702], [3.384, 3.597, 20.46], [6.787, 3.8, 20.635], [1.597, 0.103, 23.184], [5.281, 2.603, 20.195], [5.098, 5.353, 23.187], [5.098, 9.233, 24.66], [8.597, 0.104, 23.187], [6.848, 3.938, 22.704], [2.599, 6.403, 11.653], [3.551, 9.019, 20.696], [1.597, 9.234, 24.658], [8.383, 2.549, 20.387], [8.626, 5.058, 21.083], [3.349, 9.188, 22.702], [10.349, 2.689, 24.288], [5.135, 6.337, 19.36], [1.598, 5.354, 23.187], [1.597, 6.793, 24.712], [1.582, 10.053, 20.902], [10.443, 9.0, 16.567], [10.172, 5.684, 16.047], [5.291, 2.37, 16.699], [3.738, 7.327, 13.154], [7.327, 8.784, 14.304], [10.24, 4.836, 19.055], [5.852, 10.018, 14.431], [4.783, 4.968, 15.202], [1.618, 0.38, 17.154], [8.991, 6.835, 9.842], [6.913, 7.52, 19.076], [4.963, 2.489, 13.552], [1.528, 7.906, 17.525], [0.211, 2.221, 13.427], [9.594, 10.385, 12.774], [5.031, 1.122, 18.435], [6.13, 7.5, 15.125], [0.067, 7.276, 15.144], [6.378, 5.723, 15.992], [8.655, 0.998, 19.116], [2.219, 2.629, 15.654], [8.538, 7.885, 20.883]]}, "structure_after_r2SCAN": {"cell_angstrom": [10.5, 10.5, 30.0], "elements": "O O Si O O O O O O O Si O O O Si Si O O Si Si O O Si Si O O Si O Si Si O Si Si Si Si Si O Si Si O Si O Si O O O O O Si O O O O O O Si O O O O O O O Si O O Si O O O O O Hf O O Hf O O O O O Hf Hf Hf O Hf O O O O Hf O O O Hf O O Hf Hf O O O O O O O Hf O O O Hf Hf Hf O O O O O O O O Hf O O O Hf Hf Hf O Hf O Hf O O Hf O O O O Hf Hf Hf O O Sm Te O Sm Te O O O O Sm O O O O O Sm O O Te Te O O", "tags": "0101110100101101000010010111110001110000000001010000111101111101111110002112122122111122222122111122112112122111211221212211211212222112112212211111111111111111111111", "positions_angstrom": [[8.918, 8.432, 8.467], [0.292, 10.062, 10.505], [9.775, 1.052, 7.233], [8.027, 10.369, 10.566], [9.061, 8.2, 11.529], [5.833, 1.086, 11.357], [4.837, 8.443, 8.065], [9.209, 4.037, 11.847], [6.283, 1.078, 8.681], [0.777, 1.049, 6.646], [4.59, 9.823, 15.264], [5.702, 6.305, 5.636], [10.693, 1.775, 19.243], [5.052, 6.373, 10.023], [7.134, 6.383, 6.509], [2.124, 1.0, 15.72], [3.78, 4.45, 5.381], [2.109, 9.531, 5.521], [1.842, 8.138, 6.362], [5.511, 2.351, 8.035], [1.541, 5.248, 16.953], [2.535, 3.349, 7.335], [4.111, 5.93, 6.032], [8.199, 3.874, 10.595], [6.579, 3.515, 7.812], [1.757, 0.085, 12.411], [0.592, 1.072, 9.912], [5.065, 3.831, 11.351], [0.517, 0.631, 13.276], [9.375, 9.733, 11.283], [4.159, 5.885, 7.656], [8.142, 3.76, 7.534], [2.794, 3.078, 8.904], [0.096, 3.227, 12.146], [4.877, 2.293, 11.93], [1.672, 5.324, 10.89], [8.94, 2.442, 6.934], [2.239, 0.499, 6.219], [9.228, 8.556, 6.876], [8.087, 7.658, 6.107], [5.133, 6.892, 8.499], [8.111, 5.044, 6.509], [3.501, 2.99, 6.071], [4.367, 2.756, 9.104], [4.866, 2.257, 6.561], [0.091, 2.153, 10.967], [2.849, 6.98, 5.713], [7.209, 5.162, 10.779], [3.508, 9.333, 8.394], [3.264, 0.193, 7.5], [6.653, 6.576, 8.051], [2.259, 8.384, 7.931], [3.6, 0.612, 15.033], [1.275, 4.294, 12.147], [3.482, 1.536, 11.582], [3.198, 10.402, 11.558], [0.204, 7.961, 6.419], [2.426, 4.332, 9.814], [7.659, 2.416, 10.534], [5.525, 6.224, 12.554], [3.994, 9.34, 12.444], [7.91, 5.282, 14.806], [8.663, 4.085, 9.045], [6.96, 1.016, 10.215], [3.316, 9.814, 9.973], [0.381, 5.91, 10.165], [5.616, 5.376, 11.222], [1.937, 1.72, 9.307], [5.018, 9.852, 16.822], [9.102, 10.183, 6.624], [2.8, 1.732, 5.288], [9.939, 0.973, 8.853], [10.614, 7.765, 24.291], [5.329, 4.916, 21.088], [3.622, 9.912, 18.96], [7.113, 2.517, 24.293], [1.849, 4.843, 20.93], [1.866, 3.81, 24.665], [3.613, 1.042, 22.904], [3.677, 4.847, 19.021], [10.612, 9.016, 22.707], [3.613, 2.516, 24.291], [4.316, 2.983, 15.241], [1.836, 5.914, 18.854], [5.361, 10.139, 21.089], [3.629, 8.363, 17.463], [8.864, 1.371, 24.718], [3.613, 6.292, 22.906], [7.114, 6.292, 22.905], [8.862, 9.06, 24.665], [8.864, 5.179, 23.193], [8.983, 10.33, 20.919], [10.614, 6.294, 22.902], [1.862, 1.369, 24.716], [1.988, 0.849, 19.26], [8.459, 9.118, 15.631], [3.373, 2.127, 18.844], [10.69, 3.459, 20.581], [3.614, 7.766, 24.293], [5.363, 1.37, 24.717], [10.214, 9.722, 18.784], [0.897, 0.247, 14.859], [10.613, 1.043, 22.905], [5.432, 7.637, 20.813], [0.424, 7.088, 19.795], [5.364, 6.62, 24.717], [8.907, 6.198, 19.419], [7.112, 9.015, 22.709], [10.612, 3.767, 22.711], [3.585, 8.524, 15.308], [7.08, 8.825, 20.53], [10.5, 8.801, 20.604], [7.115, 7.764, 24.292], [3.312, 7.329, 19.533], [4.872, 6.884, 17.535], [5.359, 3.81, 24.666], [8.86, 3.812, 24.667], [7.122, 4.901, 19.087], [7.114, 1.042, 22.906], [7.174, 10.274, 19.114], [8.866, 6.619, 24.718], [5.363, -0.071, 23.192], [9.471, 6.561, 17.397], [1.949, 2.277, 20.86], [3.613, 3.766, 22.708], [3.635, 3.474, 20.468], [7.045, 3.667, 20.645], [1.862, -0.07, 23.19], [5.529, 2.486, 20.232], [5.363, 5.18, 23.193], [5.363, 9.06, 24.666], [8.862, -0.069, 23.192], [7.113, 3.765, 22.71], [2.624, 6.388, 11.601], [3.81, 8.89, 20.695], [1.861, 9.06, 24.664], [8.607, 2.378, 20.382], [8.896, 4.897, 21.08], [3.614, 9.014, 22.708], [10.614, 2.516, 24.293], [5.391, 6.206, 19.352], [1.862, 5.18, 23.193], [1.862, 6.619, 24.718], [1.839, 9.908, 20.916], [10.619, 8.881, 16.507], [10.4, 5.514, 16.046], [5.455, 2.389, 16.621], [3.737, 7.291, 13.188], [7.382, 8.609, 14.242], [10.51, 4.672, 19.05], [5.95, 9.892, 14.355], [4.881, 4.932, 15.138], [1.831, 0.296, 17.156], [8.963, 6.813, 9.874], [7.184, 7.379, 19.071], [5.049, 2.453, 13.519], [1.76, 7.768, 17.55], [0.242, 2.245, 13.438], [9.635, 10.423, 12.79], [5.326, 1.044, 18.373], [6.178, 7.421, 15.159], [0.328, 7.066, 15.121], [6.505, 5.626, 15.909], [8.916, 0.836, 19.114], [2.329, 2.586, 15.658], [8.803, 7.729, 20.885]]}, "notes_on_the_results": {"known_limit": "Where our DFT code holds a lanthanide's 4f shell in the core, it uses pslibrary's PAW files with an added f projector. That projector was set by agreement with VASP, so a repeat in VASP isn't wholly independent. "}, "run_times": ["melt and quench of 2 cells with the learned potential PET-MAD, 64 runs (166 atoms): 2,149 to 7,914 s each on 4 vCPUs (AMD EPYC, Intel Xeon).", "r²SCAN relaxation in our DFT code, 128 runs (166 atoms): 129 to 959 s each on 16 vCPUs (AMD EPYC, Intel Xeon).", "HSE06 single point in our DFT code, 4 runs (166 atoms): 522 to 1,186 s each on 16 vCPUs (AMD EPYC, Intel Xeon)."]}